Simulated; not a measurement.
{"formula": "BiTeO4", "space_group": "C2", "property": "electronic permittivity and Born charges", "method": {"name": "HSE06 perturbation theory, with the ions held, on the structure from r²SCAN", "program": "dft", "known_error": "In our tests of HSE06 on 19 crystals without moments, the electronic permittivity was typically 2% from the measured one, and at worst 35% too low."}, "notes": ["Those differ slightly, which adds to the error of any difference between the runs, and can by itself fail a check.", "The indices and the reflectance, at normal incidence, hold well below the gap and above the vibrations, and the polarisability is by Clausius and Mossotti's relation. A single permittivity is a mean over directions, and the single index and the reflectance follow from the mean electronic permittivity. The principal indices are listed lowest first, and the birefringence is their spread.", "Tensors have x along a and y in the plane of a and b, and a Born tensor is that of the atom at its site's listed position, with a row for each direction of the field. An element's sites are numbered in the structure's order.", "The structure's stability wasn't tested in HSE06.", "The values leave out spin–orbit coupling.", "The remaining notes are on the crystal's structure and ground state.", "With spin–orbit coupling a gap in r²SCAN is usually too narrow, so it needn't be nearer the real one than the gap without."], "caution": "Some of these results are doubtful; see the notes after them.", "values": {"electronic_permittivity": 5.02, "refractive_index": 2.24, "principal_refractive_indices": [2.181, 2.206, 2.331], "birefringence": 0.15, "reflectance_below_the_gap": 0.147, "electronic_polarisability_Å3_per_formula_unit": 11.5, "electronic_permittivity_tensor": [[5.34, 0, 0.21], [0, 4.76, 0], [0.21, 0, 4.96]], "born_charges_e": [{"site": "Bi1", "mean": 5.23, "tensor": [[5.31, 0, 0.25], [0, 6.08, 0], [0.45, 0, 4.28]]}, {"site": "Bi2", "mean": 5.1, "tensor": [[5.18, 0, 0.12], [0, 5.63, 0], [0.18, 0, 4.47]]}, {"site": "Bi3", "mean": 4.5, "tensor": [[5.03, -0.89, 0.51], [-0.92, 3.92, -0.48], [0.23, -0.52, 4.55]]}, {"site": "Te1", "mean": 5.86, "tensor": [[5.68, 0.32, -0.23], [-0.1, 5.12, 0.48], [0.02, 0.4, 6.79]]}, {"site": "Te2", "mean": 4.75, "tensor": [[5.93, 1.27, 0.63], [1.5, 3.55, -0.09], [0.54, -0.17, 4.76]]}, {"site": "O1", "mean": -2.53, "tensor": [[-1.92, 0.68, -0.04], [0.48, -2.44, -0.91], [-0.3, -0.86, -3.23]]}, {"site": "O2", "mean": -2.46, "tensor": [[-2.01, -0.42, -0.38], [-0.43, -2.59, 0.66], [-0.53, 0.45, -2.79]]}, {"site": "O3", "mean": -2.62, "tensor": [[-3.63, 0.24, 0.81], [0.65, -2.24, 0.33], [0.64, 0.56, -2.0]]}, {"site": "O4", "mean": -2.66, "tensor": [[-3.39, 0.98, -0.28], [0.54, -2.51, 0.68], [0.11, 0.45, -2.08]]}, {"site": "O5", "mean": -2.67, "tensor": [[-3.01, -0.48, -0.25], [-0.22, -2.57, -0.43], [-0.14, -0.4, -2.43]]}, {"site": "O6", "mean": -2.6, "tensor": [[-4.04, -0.47, 0.83], [-1.17, -2.07, 0.06], [0.26, -0.29, -1.7]]}, {"site": "O7", "mean": -2.28, "tensor": [[-1.98, 0.6, -0.81], [0.57, -1.98, -0.12], [-0.78, 0.18, -2.89]]}, {"site": "O8", "mean": -2.45, "tensor": [[-1.92, -0.43, -0.96], [-0.55, -2.06, -0.11], [-0.37, 0.27, -3.37]]}]}, "structure": {"cell": {"a": 12.788, "b": 5.608, "c": 10.306, "beta": 114.56}, "sites": [["Bi", "2a", 0, 0, 0], ["Bi", "2b", 0, 0.0673, 0.5], ["Bi", "4c", 0.2251, 0.5085, 0.0986], ["Te", "4c", -0.0006, 0.552, 0.2493], ["Te", "4c", 0.2328, 0.6301, 0.6354], ["O", "4c", 0.0685, 0.767, 0.4058], ["O", "4c", 0.0784, 0.331, 0.9065], ["O", "4c", 0.1003, 0.6675, 0.1662], ["O", "4c", 0.0989, 0.3019, 0.3584], ["O", "4c", 0.1033, 0.7924, 0.874], ["O", "4c", 0.111, 0.4527, 0.6699], ["O", "4c", 0.1833, 0.9416, 0.6541], ["O", "4c", 0.1849, 0.148, 0.1585]], "relaxed_in": "r²SCAN", "starting_structure": "a calculated one from the Alexandria database"}, "ground_state": {"method": "r²SCAN", "program": "dft", "energy_above_hull_meV_per_atom": 0, "magnetic_order": "none"}, "notes_on_the_results": {"notes": ["The field's k-mesh was a little too coarse. So HSE06's response is corrected by two thirds of the change that r²SCAN shows from that mesh to a converged one, since HSE06's electronic permittivity changed by about that share in our tests. Uncorrected, the mean electronic permittivity is 4.96.", "The remaining notes are on the crystal's structure and ground state.", "Without spin–orbit coupling, a wide gap in r²SCAN of an oxide of Bi is typically within about 10% of the measured edge of absorption."]}, "run_times": {"this_property": ["HSE06 single point (24 atoms, 12 k-points): 37 s on 16 vCPUs (AMD EPYC).", "HSE06 DFPT permittivity and Born charges with their ground state (24 atoms, 12 k-points): 17 min on 16 vCPUs (AMD EPYC).", "r²SCAN DFPT permittivity and Born charges with their ground state (24 atoms, 12 k-points): 1.8 min on 16 vCPUs (AMD EPYC).", "r²SCAN DFPT permittivity and Born charges with their ground state (24 atoms, 30 k-points, further k-points of its own for the field's response): 38 s on 16 vCPUs (AMD EPYC).", "Together these used 5.3 vCPU-hours."]}}